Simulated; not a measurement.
{"material": "AlN with Be on 25% of the cation sites and Si on 25% of the cation sites, stress-free", "series": ["AlN with 12 X on cation sites and 12 Si on cation sites, in a cell of 48 formula units, stress-free: the element X changes", "AlN with 12 Be on cation sites and 12 X on cation sites, in a cell of 48 formula units, stress-free: the element X changes", "AlN with n Be on cation sites and n Si on cation sites, in a cell of 48 formula units, stress-free: the number n changes"], "method": "Plane-wave PAW DFT in our DFT code, with static nuclei, in a neutral periodic cell of 48 formula units, Al24Be12Si12N48. Structures were searched with the learned potential PET-MAD, which also proposed the steps, and relaxed on r²SCAN+rVV10's forces at the k-point (¼, ¼, ¼). Values in r²SCAN, PBEsol and LDA are each relaxed again in that functional, on its own lattice, and HSE06's are single points on the r²SCAN+rVV10 structures. Energies, gaps and charges are taken on four k-points that include Γ, after a search for lower electronic states, which also tries spin in the main method, and in the others if the gap is narrow. A gap is between the last filled and the first empty level there, a defect's included. The smooth cutoff is centred at 570 eV, or 510 eV in HSE06. The cell's size and c/a are free, and it keeps its hexagonal or cubic shape. The cations are in one fixed quasi-random arrangement. Coordinations are Hoppe's effective ones, with their weighted bond lengths. The layered structure is the wurtzite's own cell, relaxed with each column's mean buckling held at zero, so it needn't be a minimum. Rock salt and zinc blende have a quasi-random arrangement of their own. Two cells' levels are lined up by the mean electrostatic potential at their N atoms. There is no vibrational, surface or interface energy.", "known_errors": ["The checks against measurements give mean differences, for r²SCAN+rVV10 unless another method is named. Our marks were set beforehand. A value's is in brackets, and changes between compositions or stresses have to be within 50% of their size, with 80% going the right way.", "The lattice constant a, against AlScN and GaScN films: 0.8% off on 13 values (mark 1%); the changes are 31% off; 9 of 9 go the right way. This met our marks.", "The ratio c/a, against AlScN, AlBN, GaScN and ZnMgO films: 0.9% off on 20 values (mark 1.5%); the changes are 33% off; 12 of 12 go the right way. This met our marks.", "The HSE06 gap, against AlScN, AlBN, AlYN and ZnMgO films: 12% off on 13 values (mark 10%); the changes are 39% off; 7 of 8 go the right way. This missed our marks.", "The dopant's share past which rock salt is lower than wurtzite, against where it first appears in films: 33% off on 4 values (mark 25%). This missed our marks. It's 49% against 35 to 40% in AlScN, 37% against 58% in ZnMgO, and 19% against 30% in AlCrN.", "Other dopants weren't checked, nor the effects of vacancies or strain.", "VASP's r²SCAN+rVV10 differs by 1% on 7 energies (of 339 meV per formula unit on average).", "In undoped crystals, on 33 energies (of 350 meV per formula unit on average), the differences from the RPA are 3% for r²SCAN+rVV10, 5% for r²SCAN, 9% for PBEsol, 6% for LDA and 4% for HSE06.", "A doped cell's stress-free phases are searched twice, the second time harder. So a lower form may remain.", "Another quasi-random arrangement of the dopants changed 36 energies between phases by 5% on average, and 27 meV per formula unit at most."], "energy_over_the_wurtzite_phase_meV_per_formula_unit": {"layered hexagonal (held flat)": {"r²SCAN+rVV10": 366.6, "r²SCAN": 373.2, "PBEsol": 323.1, "LDA": 326.4, "HSE06": 361.1, "methods_agree_on_the_sign": "yes"}, "rock salt": {"r²SCAN+rVV10": 552.7, "r²SCAN": 585.6, "PBEsol": 436.1, "LDA": 428.6, "HSE06": 533.6, "methods_agree_on_the_sign": "yes"}, "zinc blende": {"r²SCAN+rVV10": 13.3, "r²SCAN": 13.6, "PBEsol": 12.5, "LDA": 12.3, "HSE06": 16.7, "methods_agree_on_the_sign": "yes"}}, "lowest_of_these": {"r²SCAN+rVV10": "wurtzite", "r²SCAN": "wurtzite", "PBEsol": "wurtzite", "LDA": "wurtzite", "HSE06": "wurtzite"}, "changes": {"from": "AlN, stress-free", "the layered hexagonal (held flat) phase's energy over the wurtzite phase's, in meV per formula unit": {"r²SCAN+rVV10": 149.2, "r²SCAN": 145.8, "PBEsol": 138.4, "LDA": 145.2, "HSE06": 145.2, "methods_agree_on_the_sign": "yes"}, "the rock salt phase's energy over the wurtzite phase's, in meV per formula unit": {"r²SCAN+rVV10": 251.8, "r²SCAN": 243.4, "PBEsol": 227.4, "LDA": 234.6, "HSE06": 243.2, "methods_agree_on_the_sign": "yes"}, "the zinc blende phase's energy over the wurtzite phase's, in meV per formula unit": {"r²SCAN+rVV10": -34.6, "r²SCAN": -34.7, "PBEsol": -32.0, "LDA": -32.8, "HSE06": -35.6, "methods_agree_on_the_sign": "yes"}, "the wurtzite phase's gap, in eV": {"r²SCAN+rVV10": -0.51, "r²SCAN": -0.5, "PBEsol": -0.44, "LDA": -0.71, "HSE06": -0.5, "methods_agree_on_the_sign": "yes"}, "the wurtzite phase's last filled and first empty levels, in eV": {"HSE06": [1.01, 0.51]}}, "phases": {"wurtzite": {"search": "PET-MAD relaxed 51 starts, of which 51 kept this phase, and r²SCAN+rVV10 refined 2.", "r²SCAN+rVV10": {"a_A": 3.0, "c_A": 4.826, "c_over_a": 1.609, "mean_u": 0.3791, "least_and_most_buckling_of_a_column_A": [0.5, 0.71], "volume_per_cation_site_A3": 18.81, "by_element": {"Al": {"coordination": 3.9, "bond_A": 1.869, "bader_charge_e": 2.5}, "Be": {"coordination": 3.7, "bond_A": 1.782, "bader_charge_e": 1.73}, "Si": {"coordination": 3.9, "bond_A": 1.754, "bader_charge_e": 3.16}, "N": {"coordination": 3.8, "bond_A": 1.815, "bader_charge_e": -2.47}}}, "r²SCAN": {"a_A": 3.004, "c_A": 4.832}, "PBEsol": {"a_A": 3.005, "c_A": 4.833}, "LDA": {"a_A": 2.982, "c_A": 4.795}, "gap_eV": {"r²SCAN+rVV10": 4.38, "r²SCAN": 4.4, "PBEsol": 3.67, "LDA": 3.71, "HSE06": 5.13}}, "layered hexagonal (held flat)": {"r²SCAN+rVV10": {"a_A": 3.144, "c_A": 4.206, "c_over_a": 1.338, "mean_u": 0.5, "least_and_most_buckling_of_a_column_A": [0.0, 0.0], "volume_per_cation_site_A3": 18.0, "by_element": {"Al": {"coordination": 4.3, "bond_A": 1.907, "bader_charge_e": 2.53}, "Be": {"coordination": 3.2, "bond_A": 1.766, "bader_charge_e": 1.75}, "Si": {"coordination": 4.0, "bond_A": 1.783, "bader_charge_e": 3.17}, "N": {"coordination": 3.9, "bond_A": 1.838, "bader_charge_e": -2.49}}}, "r²SCAN": {"a_A": 3.146, "c_A": 4.22}, "PBEsol": {"a_A": 3.159, "c_A": 4.187}, "LDA": {"a_A": 3.137, "c_A": 4.144}, "gap_eV": {"r²SCAN+rVV10": 2.63, "r²SCAN": 2.67, "PBEsol": 1.97, "LDA": 1.97, "HSE06": 3.33}, "last_filled_and_first_empty_levels'_shifts_from_the_wurtzite_phase_eV": {"HSE06": [1.3, -0.51]}}, "rock salt": {"search": "PET-MAD relaxed 51 starts, of which 51 kept this phase, and r²SCAN+rVV10 refined 3.", "r²SCAN+rVV10": {"a_A": 3.962, "volume_per_cation_site_A3": 15.54, "by_element": {"Al": {"coordination": 5.9, "bond_A": 1.993, "bader_charge_e": 2.55}, "Si": {"coordination": 5.7, "bond_A": 1.895, "bader_charge_e": 3.18}, "Be": {"coordination": 3.3, "bond_A": 1.768, "bader_charge_e": 1.75}, "N": {"coordination": 5.1, "bond_A": 1.917, "bader_charge_e": -2.5}}}, "r²SCAN": {"a_A": 3.971}, "PBEsol": {"a_A": 3.96}, "LDA": {"a_A": 3.928}, "gap_eV": {"r²SCAN+rVV10": 4.26, "r²SCAN": 4.26, "PBEsol": 3.48, "LDA": 3.6, "HSE06": 4.91}, "last_filled_and_first_empty_levels'_shifts_from_the_wurtzite_phase_eV": {"HSE06": [0.09, -0.13]}}, "zinc blende": {"search": "PET-MAD relaxed 51 starts, of which 51 kept this phase, and r²SCAN+rVV10 refined 2.", "r²SCAN+rVV10": {"a_A": 4.223, "volume_per_cation_site_A3": 18.83, "by_element": {"Al": {"coordination": 3.9, "bond_A": 1.869, "bader_charge_e": 2.5}, "Si": {"coordination": 3.9, "bond_A": 1.755, "bader_charge_e": 3.15}, "Be": {"coordination": 3.7, "bond_A": 1.78, "bader_charge_e": 1.73}, "N": {"coordination": 3.8, "bond_A": 1.815, "bader_charge_e": -2.47}}}, "r²SCAN": {"a_A": 4.229}, "PBEsol": {"a_A": 4.23}, "LDA": {"a_A": 4.197}, "gap_eV": {"r²SCAN+rVV10": 3.1, "r²SCAN": 3.15, "PBEsol": 2.42, "LDA": 2.43, "HSE06": 3.79}, "last_filled_and_first_empty_levels'_shifts_from_the_wurtzite_phase_eV": {"HSE06": [-0.24, -1.58]}}}, "r²SCAN+rVV10_structure_of_the_wurtzite_phase": {"cell_A": [[9.0, 0.0, 0.0], [0.0, 10.392, 0.0], [0.0, 0.0, 9.652]], "fractional_positions": {"Al": "0.0078 0.9952 0.0030; 0.1706 0.2494 0.0056; 0.0083 0.9980 0.4982; 0.1737 0.2447 0.4999; 0.0088 0.1621 0.7491; 0.1773 0.4167 0.7514; 0.0011 0.6716 0.2415; 0.0089 0.5016 0.4995; 0.0086 0.6721 0.7523; 0.3213 0.1573 0.2470; 0.4892 0.4150 0.2427; 0.4891 0.2444 0.5092; 0.4905 0.9237 0.2439; 0.4836 0.9227 0.7538; 0.8344 0.2451 0.0015; 0.6629 0.9986 0.4996; 0.8382 0.2459 0.4955; 0.6597 0.1690 0.7524; 0.8356 0.4158 0.7491; 0.6602 0.4993 0.9919; 0.8379 0.9263 0.2455; 0.6609 0.4965 0.5068; 0.8359 0.7560 0.5008; 0.6603 0.6671 0.7515", "Be": "0.0232 0.1579 0.2583; 0.1714 0.4093 0.2516; 0.1708 0.9278 0.2516; 0.1774 0.9196 0.7508; 0.3312 0.9969 0.0030; 0.3244 0.0024 0.5119; 0.3317 0.1621 0.7501; 0.4951 0.4112 0.7517; 0.3319 0.4995 0.0000; 0.3342 0.6658 0.7425; 0.6622 0.9977 0.0000; 0.8214 0.7595 0.0017", "Si": "0.0075 0.5011 0.0028; 0.1769 0.7536 0.9945; 0.1689 0.7603 0.5048; 0.4931 0.2445 0.9909; 0.4969 0.7531 0.9919; 0.3284 0.6602 0.2409; 0.3336 0.4968 0.5059; 0.4963 0.7563 0.5017; 0.6629 0.1675 0.2462; 0.8350 0.4160 0.2492; 0.6672 0.6680 0.2468; 0.8337 0.9185 0.7595", "N": "0.0102 0.0018 0.1952; 0.1606 0.2569 0.1975; 0.0040 0.1657 0.4356; 0.1790 0.4229 0.4370; 0.9946 0.9893 0.6955; 0.1736 0.2500 0.6925; 0.0015 0.1652 0.9413; 0.1661 0.4264 0.9463; 0.9925 0.4962 0.1876; 0.1779 0.7456 0.1807; 0.0111 0.6737 0.4381; 0.1754 0.9090 0.4360; 0.0022 0.5034 0.6900; 0.1770 0.7495 0.6814; 0.0095 0.6657 0.9516; 0.1728 0.9064 0.9347; 0.3231 0.9931 0.1810; 0.5032 0.2456 0.1825; 0.3353 0.1547 0.4375; 0.4901 0.4202 0.4379; 0.3229 0.0054 0.6877; 0.4941 0.2543 0.6965; 0.3385 0.1618 0.9432; 0.4911 0.4092 0.9461; 0.3255 0.5054 0.1874; 0.4987 0.7385 0.1859; 0.3347 0.6669 0.4331; 0.4972 0.9074 0.4384; 0.3417 0.5068 0.6826; 0.4944 0.7489 0.6784; 0.3375 0.6691 0.9386; 0.5009 0.9112 0.9495; 0.6651 0.0104 0.1879; 0.8176 0.2589 0.1958; 0.6623 0.1689 0.4288; 0.8344 0.4220 0.4302; 0.6716 0.9950 0.6945; 0.8338 0.2482 0.6884; 0.6585 0.1664 0.9459; 0.8439 0.4237 0.9459; 0.6722 0.5051 0.1959; 0.8205 0.7494 0.1889; 0.6563 0.6700 0.4326; 0.8325 0.9188 0.4379; 0.6636 0.4984 0.6962; 0.8322 0.7566 0.6951; 0.6591 0.6730 0.9456; 0.8275 0.9138 0.9402"}}, "run_times": ["one phase's search with PET-MAD, and its r²SCAN+rVV10 relaxations in our DFT code, 6 runs (96 atoms): 78 to 212 s each on 8 vCPUs (AMD EPYC, AMD EPYC 9755, Intel Xeon).", "one route's r²SCAN+rVV10 relaxations and elastic bands in our DFT code, with starts and steps from PET-MAD (96 atoms): 825 s on 8 vCPUs (Intel Xeon 6975P-C).", "r²SCAN+rVV10 single points in our DFT code, with a search for lower electronic states and Bader charges (96 atoms): 345 s on 8 vCPUs (AMD EPYC 9755).", "the phases, bands and saddle relaxed again in r²SCAN, in our DFT code, with steps from PET-MAD (96 atoms): 405 s on 8 vCPUs (AMD EPYC 9755).", "r²SCAN single points in our DFT code, with a search for lower electronic states (96 atoms): 89 s on 8 vCPUs (AMD EPYC 9755).", "the phases, bands and saddle relaxed again in PBEsol, in our DFT code, with steps from PET-MAD (96 atoms): 361 s on 8 vCPUs (AMD EPYC 9755).", "PBEsol single points in our DFT code, with a search for lower electronic states (96 atoms): 46 s on 8 vCPUs (AMD EPYC 9755).", "the phases, bands and saddle relaxed again in LDA, in our DFT code, with steps from PET-MAD (96 atoms): 355 s on 8 vCPUs (AMD EPYC 9755).", "LDA single points in our DFT code, with a search for lower electronic states (96 atoms): 44 s on 8 vCPUs (AMD EPYC 9755).", "HSE06 single points in our DFT code, with a search for lower electronic states (96 atoms): 28 s on one H100."]}